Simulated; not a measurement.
{"formula": "Ca3Au4In", "space_group": "R-3m", "property": "optical response and colour of a metal", "method": {"name": "r²SCAN", "program": "dft", "known_error": "In our tests on 21 metals, its reflectance near 633 nm missed the measured one by 4 percentage points in the median, but by 19 to 28 in copper, TiN and AuAl₂, and in an earlier test by 38 in VN."}, "notes": ["The spectrum is that of independent particles, without local fields or spin–orbit coupling. The free electrons' damping isn't calculated, but taken as 0.1 eV. The transitions between bands are smeared by 0.1 eV, and their lifetimes, which would smooth peaks and dips, are left out.", "A reflectance is a flat surface's at normal incidence, and the colour is that of its mirror reflection in daylight. They and ε are means over polarisations. The film is free-standing and has that mean ε, and the sunlight is AM1.5G. The sphere is far smaller than the wavelength, and a value for a range is a mean over photon energy.", "r²SCAN puts the filled d bands of Au too high, so any transitions from them begin too low, in a true metal by some tenths of an eV.", "The lowest plasmon is taken as the first energy at which ε₁ rises through zero with an ε₂ under 2, or under 5 if that zero is sharp. The strongest peak of energy loss can lie far higher. Over 8 eV ε₁ often grazes zero, so the plasmon can be many eV wide, and another zero could have counted. Its energy hasn't been tested against measurement."], "structure": {"cell": {"a": 5.034, "c": 24.601}, "sites": [["Ca", "3a", 0, 0, 0], ["Ca", "6c", 0, 0, 0.245], ["Au", "6c", 0, 0, 0.123], ["Au", "6c", 0, 0, 0.3742], ["In", "3b", 0, 0, 0.5]], "relaxed_in": "r²SCAN", "starting_structure": "a calculated one from the Alexandria database"}, "values": {"unscreened_plasma_energy_of_free_electrons_eV": 4.59, "least_unscreened_plasma_energy_over_polarisations_eV": 4.35, "polarisation_of_plasmon_and_onset": "none, as they are those of the mean ε", "lowest_plasmon_eV": 11.28, "interband_onset_eV": null, "reflectance_percent": {"450 nm": 62, "550 nm": 68, "633 nm": 71, "650 nm": 72}, "permittivity_at_633_nm": {"ε1": -14, "ε2": 14}, "interband_ε2": {"0.5 eV": 77, "0.75 eV": 45, "1 eV": 39, "1.25 eV": 34, "1.5 eV": 28, "2 eV": 13, "3 eV": 5.7, "5 eV": 4.8}, "plasmonic_quality_−ε1/ε2_at_633_nm": 0.96, "colour_CIELAB": {"L*": 86, "a*": 1, "b*": 5, "C*": 5}, "sunlight_absorbed_by_an_opaque_piece_percent": 30, "daylight_through_a_10_nm_film_percent": 32, "width_of_hyperbolic_range_eV": 0.0, "absorption_of_a_small_sphere_in_water_um2_per_um3": {"400 to 700 nm": 26, "700 to 1350 nm": 3.9}, "mean_interband_ε2_from_800_to_2500_nm": 41}, "ground_state": {"method": "r²SCAN", "program": "dft", "energy_above_hull_meV_per_atom": 56, "magnetic_order": "none"}, "notes_on_the_results": {"notes": ["The free electrons' plasma energy is 4.59 eV (4.7 across c and 4.3 along c). The mean ε₁ first rises through zero at 4.18 eV, but with an ε₂ of 4.5 that is too damped to count as a plasmon. With such a loss a zero counts only if its width is under a fifth of its energy, and this one's width is 2.75 eV. The lowest zero that is sharp, or has little loss, is the plasmon at 11.28 eV.", "Up to 8 eV, the mean ε₂ of the transitions between bands has a local peak of 5.3 at 4.5 eV. It is already over 1 at 0.3 eV, the lowest energy that is looked at, so no onset is given. A clear window, in which it stays under 1 just above the plasmon, is looked for only where the plasmon lies under 5 eV.", "At 633 nm, depending on the polarisation, it reflects 72% across c and 70% along c, a contrast of 3 points by the unrounded values.", "Between 0.5 and 5 eV, a small sphere of it in water absorbs with its most prominent peak at 3.49 eV, where its cross-section for each volume is 91 μm² per μm³ and ε is −2.3 + 3.5i for the polarisation that absorbs most. The sphere's plasmon needs ε₁ near −3.5 and a small ε₂.", "From 6.04 eV to 6.37 eV, ε₁ is negative for one polarisation and positive for another, and that is the widest of several such stretches. But to count as hyperbolic it has to be larger in size than ε₂ in both, and no such range is 0.05 eV wide. Within that stretch it comes nearest at 6.24 eV, where ε is −0.16 + 3.5i across c and 0.27 + 2.9i along c."]}, "run_times": {"this_property": ["r²SCAN single point with independent-particle optics (8 atoms, 392 k-points, 127 bands, k·p interpolation between the k-points): 98 s on 4 vCPUs (AMD EPYC)."]}}